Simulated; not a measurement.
{"formula": "Ag15ZnIn4", "space_group": "P4/mmm", "property": "orbital make-up of the electronic states", "method": {"name": "r²SCAN, with Löwdin's projections of the states", "program": "our DFT code", "known_error": "In our tests on 61 crystals, our DFT code and VASP agreed within 0.05 eV on a centre and 1 point on a share nine times in ten, but another choice of orbitals often changes a share by 10 to 60% of itself, and typically moves a centre by 0.1 eV, or by 0.3 for an early metal's d and 0.7 for a metal's p."}, "notes": ["Our DFT code projects the states on free atoms' orbitals, made orthogonal by Löwdin's method, and our own script averages over energy, so counts and shares are approximate.", "A shell's centre is the mean energy of the middle 80% of its filled states, over all its element's atoms, and its marks are the means around their 10% and 90% points. Its count includes its share of the bonds, so a formally empty shell has one too.", "In our tests against measurement (in arXiv:1505.05245 and arXiv:2007.11150), r²SCAN put the d states of Zn and Cd 1.6 to 3.2 eV too high.", "Energies are from the Fermi level, and states are counted down to −12 eV, or −17 for Zn 3d, In 5s and In 5p. A shell may have gaps between its marks, so its centre is a mean and needn't be a level. Weight in a distant band can pull a mark far out, and the centre too.", "Densities of states are of both spins, and are converged to about 5%, except beside narrow peaks and in dips. Those at the Fermi level are averaged over about 0.1 eV, so beside a steep edge they take in its tail.", "These states are calculated without spin–orbit coupling, which would split In 5p."], "caution": "Some of these results are doubtful; see the notes after them.", "values": {"filled_shells": {"Ag 4d": {"electrons_per_atom": 9.8, "centre_eV": -5.1, "lower_mark_eV": -6.2, "upper_mark_eV": -3.9}, "Zn 3d": {"electrons_per_atom": 10.0, "centre_eV": -7.71, "lower_mark_eV": -7.8, "upper_mark_eV": -7.1}, "In 5s": {"electrons_per_atom": 1.4, "centre_eV": -5.95, "lower_mark_eV": -8.4, "upper_mark_eV": -1.4}, "In 5p": {"electrons_per_atom": 2.6, "centre_eV": -3.36, "lower_mark_eV": -6.5, "upper_mark_eV": -0.5}}, "states_at_the_fermi_level_per_eV_per_atom": 0.28, "mean_states_per_eV_per_atom_in_ranges_from_the_fermi_level": {"−1.5 to 0 eV": 0.29, "−0.3 to 0 eV": 0.28, "0 to 0.3 eV": 0.28, "0 to 1.5 eV": 0.27}, "shares_at_the_fermi_level_percent": {"In 5p": 40, "Ag 4d": 12, "In 5s": 8, "the rest": 40}, "states_at_the_fermi_level_per_eV_per_atom_of_its_element": {"Ag 4d": 0.044, "Zn 3d": 0.004, "In 5s": 0.11, "In 5p": 0.55}}, "structure": {"cell": {"a": 4.167, "c": 20.718}, "sites": [["Ag", "1a", 0, 0, 0], ["Ag", "2e", 0, 0.5, 0.5], ["Ag", "2g", 0, 0, 0.1942], ["Ag", "2g", 0, 0, 0.3981], ["Ag", "4i", 0, 0.5, 0.0926], ["Ag", "4i", 0, 0.5, 0.296], ["Zn", "1c", 0.5, 0.5, 0], ["In", "2h", 0.5, 0.5, 0.1942], ["In", "2h", 0.5, 0.5, 0.3978]], "relaxed_in": "r²SCAN", "starting_structure": "a calculated one from the Alexandria database"}, "ground_state": {"method": "r²SCAN", "program": "our DFT code", "energy_above_hull_meV_per_atom": 15, "magnetic_order": "none"}, "notes_on_the_results": {"notes": ["Within 1.5 eV of the Fermi level the density of states, per eV and atom and averaged over about 0.1 eV, is highest (0.31) at −0.40 eV. Within 1.5 eV of the Fermi level it is lowest (0.23) at +1.45 eV.", "The rest of the states lies in shells that aren't named, such as most elements' outer s, or in no orbital, as between the atoms. At the Fermi level it is so large that the named shells are a poor description. Most metals' empty p shells aren't projected on, so their neighbours' counts and shares take in part of that weight."]}, "run_times": {"this_property": ["Our DFT code, r²SCAN single point with density of states (20 atoms, 243 k-points, 1,024-point k-mesh for the density of states): 40 s on 16 vCPUs (AMD EPYC)."]}}